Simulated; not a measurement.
{"formula": "Ba2Cu2O3", "space_group": "C2/m", "property": "band gap", "method": {"name": "HSE06, without phonons or spin–orbit coupling, but for the values that name the coupling", "program": "dft", "known_error": "In our tests on 80 compounds of Cu or Ag, HSE06 missed the measured gap by 0.35 eV on average, and was usually too narrow."}, "notes": ["HSE06's band edges were sought on its k-mesh, at points where the ground state's bands lie at or near their edges, and where its own levels pointed to a narrower gap. So a place that symmetry doesn't fix is usually taken from those bands, and is only rough.", "Coordinates of k are in the reciprocal axes of the conventional cell.", "The remaining notes are on the crystal's structure and ground state.", "r²SCAN binds monovalent Cu in oxides too weakly against divalent Cu and the metal, by about 0.1 eV for each Cu atom in our test against measurement. So it makes Cu₂O unstable against CuO and Cu, though the real one is stable."], "values": {"band_gap_eV": 3.53, "gap_type": "indirect", "valence_top_at": "zone-boundary point k = (0.5, 0.5, 0)", "conduction_bottom_at": "Γ", "least_direct_gap_eV": 3.63, "least_direct_gap_at": "near k = (0.36, 0.45, 0.09)", "band_gap_with_spin_orbit_eV": 3.49}, "structure": {"cell": {"a": 13.338, "b": 4.073, "c": 5.584, "beta": 103.07}, "sites": [["Ba", "4i", 0.3659, 0, 0.7064], ["Cu", "4i", 0.0838, 0, 0.7864], ["O", "2a", 0, 0, 0], ["O", "4i", 0.17, 0, 0.59]], "relaxed_in": "r²SCAN", "starting_structure": "a calculated one from the Alexandria database"}, "ground_state": {"method": "r²SCAN", "program": "dft", "energy_above_hull_meV_per_atom": 41, "band_gap_eV": 2.17, "magnetic_order": "none"}, "notes_on_the_results": {"notes": ["The gap with spin–orbit coupling is HSE06's, less the 0.04 eV that the coupling takes from the gap in r²SCAN on this structure."]}, "run_times": {"this_property": ["HSE06 single point with band energies (7 atoms, 72 k-points, bands at 5 k-points): 47 s on 16 vCPUs (AMD EPYC).", "r²SCAN+SOC single point with band energies (7 atoms, 72 k-points, with a search for the band edges): 93 s on 16 vCPUs (Intel Xeon).", "Together these used 37 vCPU-minutes.", "Of these, the runs added for a study of the band edges with spin–orbit coupling used 25 vCPU-minutes."]}}